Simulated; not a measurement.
{"formula": "Zr2TiNiPd3As4", "space_group": "Pm", "property": "plasma frequency and Fermi velocity", "method": {"name": "r²SCAN", "program": "The DFT code and BoltzTraP2 26.3.1", "known_error": "In our tests on 28 metals, its plasma frequencies missed the measured ones by 13% in the median and were mostly too high, most of all in the magnets Fe and FeSn, at 1.7 and 2.6 times the measured."}, "notes": ["BoltzTraP2 interpolated the bands from 2126 irreducible k-points. The sums over the Fermi surface are at 300 K, without spin–orbit coupling. The plasma frequency is Drude's, unscreened. All electrons are taken to have one mean free path λ, which isn't calculated. Correlations that make electrons heavier are left out."], "caution": "Some of these results are doubtful; see the notes after them.", "structure": {"cell": {"a": 6.474, "b": 3.858, "c": 7.568, "beta": 90.1}, "sites": [["Zr", "1a", 0, 0, 0], ["Zr", "1b", 0.0809, 0.5, 0.3828], ["Ti", "1a", 0.503, 0, 0.8768], ["Ni", "1b", 0.1698, 0.5, 0.7492], ["Pd", "1a", 0.3897, 0, 0.266], ["Pd", "1a", 0.908, 0, 0.6332], ["Pd", "1b", 0.6836, 0.5, 0.1319], ["As", "1a", 0.3084, 0, 0.5916], ["As", "1a", 0.7862, 0, 0.321], ["As", "1b", 0.2924, 0.5, 0.0482], ["As", "1b", 0.7676, 0.5, 0.8066]], "relaxed_in": "r²SCAN", "starting_structure": "a calculated one from the Open Quantum Materials Database"}, "values": {"plasma_frequency_eV": 0.83, "rms_fermi_velocity_1e5_m_per_s": 2.08, "resistivity_times_mean_free_path_1e-16_ohm_m2": 159, "lowest_plasma_frequency_eV": 0.61, "highest_plasma_frequency_eV": 0.97, "resistivity_times_mean_free_path_along_best_axis_1e-16_ohm_m2": 114, "resistivity_times_mean_free_path_along_worst_axis_1e-16_ohm_m2": 285}, "ground_state": {"method": "r²SCAN", "program": "dft", "energy_above_hull_meV_per_atom": 19, "magnetic_order": "none"}, "notes_on_the_results": {"notes": ["The plasma frequency is 0.97 eV along b, 0.88 at 24° from the normal to the bc plane and 0.61 at 16° from [10−1], with a root mean square of 0.83. On their own k-mesh, these sums have 0.11 states per eV and atom at the Fermi level.", "The resistivity times λ is 114 × 10⁻¹⁶ Ω m² along b, 154 at 19° from the normal to the bc plane and 285 at 19° from c, with a harmonic mean of 159.", "In this method it has few carriers, whose number rests on a slight overlap of the bands, so these figures are only rough."]}, "run_times": {"this_property": ["r²SCAN single point with band energies, 8 runs (11 atoms, 240 k-points): from 25 s (bands at 110 k-points) to 68 s (bands at 1,063 k-points) on 16 vCPUs, summing to 5.3 min.", "BoltzTraP2, band interpolation and Boltzmann transport, 4 runs (11 atoms, 4 bands): from 2 s (110 irreducible k-points) to 19 s (2,126 irreducible k-points) on 4 vCPUs (Intel Xeon), summing to 27 s.", "Together these used 87 vCPU-minutes."]}}